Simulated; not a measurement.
{"formula": "Li2EuYF8", "space_group": "I-4", "property": "refractive index and optical absorption", "method": {"name": "r²SCAN by independent particles, moved to HSE06's gap, without excitons, local fields, phonons or spin–orbit coupling", "program": "dft", "known_error": "We have no test on magnets, and in our tests on 54 other crystals with direct gaps over 1.2 eV, it missed the refractive index measured below the gap by 3% on average."}, "notes": ["Spin–orbit coupling, which is left out, splits a partly filled f shell, and may change the gap and this spectrum markedly.", "The onsets share the error of HSE06's gap. We have no test on trivalent europium, whose empty 4f level may set the gap, and in our tests on three chalcogenides of divalent europium, whose gaps start from 4f levels, HSE06 was 1 to 1.5 eV narrower than the measured gap.", "The remaining notes are on the crystal's structure and ground state.", "r²SCAN puts Eu's filled 4f levels too high, which narrows the gap of a compound of divalent Eu or closes it, and its volume can be 5% too small. It also binds trivalent Eu too weakly, by about 0.6 eV for each Eu atom beyond its usual error, in our test against measurement.", "Beside the open 4f shell of trivalent Ce, Eu or Yb, the gap in r²SCAN usually opens at the 4f levels, and was 4 to 8 times too narrow in our tests on five oxides.", "r²SCAN can choose the wrong magnetic order, or give one to a crystal that really has none."], "caution": "Some of these results are doubtful; see the notes after them.", "values": {"refractive_index_at_long_wavelengths": 1.45, "electronic_permittivity": 2.09, "refractive_index_at_589_nm": 1.45, "refractive_index_at_589_nm_by_polarisation": {"across c": 1.45, "along c": 1.46}, "birefringence_at_long_wavelengths": 0.015, "birefringence_at_589_nm": 0.015, "abbe_number": 130, "onset_of_direct_absorption_at_1_per_μm_eV": 5.43, "onset_above_band_gap_eV": 0.0, "onset_of_direct_absorption_at_10_per_μm_eV": 11.68, "direct_absorption_at_589_nm_per_μm": 0, "efficiency_of_an_ideal_solar_cell_0.5_μm_thick_by_direct_absorption_percent": 0.0}, "structure": {"cell": {"a": 5.185, "c": 10.881}, "sites": [["Li", "2a", 0, 0, 0], ["Li", "2c", 0, 0.5, 0.25], ["Eu", "2b", 0, 0, 0.5], ["Y", "2d", 0, 0.5, 0.75], ["F", "8g", 0.1598, 0.2778, 0.9161], ["F", "8g", 0.1682, 0.7765, 0.3302]], "relaxed_in": "r²SCAN", "starting_structure": "a calculated one from the Alexandria database"}, "ground_state": {"method": "r²SCAN", "program": "dft", "energy_above_hull_meV_per_atom": 1, "magnetic_order": "ferromagnetic", "kind_of_order_is_decided_in_this_method": false}, "notes_on_the_results": {"notes": ["Every transition is moved up by 4.36 eV, which makes the least direct gap 5.43 eV, as in HSE06. That is also its band gap.", "The transition across r²SCAN's least direct gap, at Γ, is forbidden or nearly so: its Kane energy 2|p|²/m is under 0.01 eV. No transition at that point up to 3.0 eV higher has a mean Kane energy of 1 eV.", "Up to 12 eV, the mean ε₂, smoothed by 0.1 eV, has peaks of 0.23 at 7.0 eV and 0.60 at 11.8 eV.", "The shift exceeds the gap that it corrects, so the strength of the absorption near the edge is uncertain. Where that absorption is strong, the index is uncertain too, even at long wavelengths. In a magnet one shift for all transitions is crude, and those within an ion's own shell, which colour many such crystals, are missing. r²SCAN misplaces the f levels of Eu, so the transitions from or to them are unreliable.", "The remaining notes are on the crystal's structure and ground state.", "Its Eu has a moment of about 6 μB, which marks it as trivalent, or nearly so. The real trivalent ion has no moment in its ground state, since its orbital moment, which is left out here, cancels its spin. r²SCAN also puts its one empty majority-spin 4f level at or just above the Fermi level, which closes any real gap or makes it far too narrow.", "The magnetic order is undecided, since the lowest states are too close to rank with confidence."]}, "run_times": {"this_property": ["HSE06 single point with band energies (12 atoms, 4×4×4 k-mesh, bands at 2 k-points, spin-polarised): 42 s on 16 vCPUs (Intel Xeon).", "r²SCAN single point with independent-particle optics (12 atoms, 256 k-points, 99 bands, k·p interpolation between the k-points, spin-polarised): 1.8 min on 4 vCPUs (Intel Xeon).", "r²SCAN single point with independent-particle optics (12 atoms, 256 k-points, 1 k-point for the optics, 33 empty bands, spin-polarised): 1.8 min on 4 vCPUs (Intel Xeon).", "Together these used 26 vCPU-minutes."]}}